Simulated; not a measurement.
{"formula": "Nb2Ru2BiAs", "space_group": "Pm", "property": "electric field gradients and quadrupole couplings", "method": {"name": "r²SCAN", "program": "dft", "known_error": "In our tests on 74 crystals, 83 quadrupole couplings of various elements lay typically 10% from the measured ones, and within 25% four times in five, though small ones can be far off."}, "notes": ["The gradients are for atoms at rest. Vzz is the tensor's principal value of largest size. A coupling is the size of eQVzz/h, for the isotope's tabulated quadrupole moment Q (Stone, IAEA, INDC(NDS)-0833, 2021, and for Bi arXiv:2503.19488). A site's number counts its element's sites in the structure's order. The gradients are calculated with harder PAW data than usual, which can change the gradients at elements other than Bi by about a tenth.", "Spin–orbit coupling is left out, which can move the gradients at and beside Bi. In our tests it moved some heavy elements' by next to nothing, and Bi's in Bi₂Se₃ by over half.", "The remaining notes are on the crystal's structure and ground state.", "Without spin–orbit coupling, the gap in r²SCAN of a compound of Pb, Bi or Po can be far wider than the real one, as it is in PbTe and Bi₂Te₃."], "caution": "Some of these results are doubtful; see the notes after them.", "structure": {"cell": {"a": 10.576, "b": 4.304, "c": 10.638, "beta": 109.54}, "sites": [["Nb", "1a", 0, 0, 0], ["Nb", "1a", 0.2404, 0, 0.755], ["Nb", "1a", 0.4903, 0, 0.5096], ["Nb", "1a", 0.746, 0, 0.272], ["Nb", "1b", 0.1191, 0.5, 0.3973], ["Nb", "1b", 0.3709, 0.5, 0.1343], ["Nb", "1b", 0.6132, 0.5, 0.8781], ["Nb", "1b", 0.8738, 0.5, 0.6327], ["Ru", "1a", 0.0009, 0, 0.7549], ["Ru", "1a", 0.2383, 0, 0.5161], ["Ru", "1a", 0.5039, 0, 0.27], ["Ru", "1a", 0.7433, 0, 0.0068], ["Ru", "1b", 0.1234, 0.5, 0.1198], ["Ru", "1b", 0.3607, 0.5, 0.8745], ["Ru", "1b", 0.6069, 0.5, 0.6248], ["Ru", "1b", 0.8719, 0.5, 0.3981], ["Bi", "1a", 0.2427, 0, 0.262], ["Bi", "1a", 0.4932, 0, 0.011], ["Bi", "1a", 0.7442, 0, 0.7555], ["Bi", "1b", 0.8733, 0.5, 0.1388], ["As", "1a", 0.9934, 0, 0.5112], ["As", "1b", 0.12, 0.5, 0.8785], ["As", "1b", 0.3662, 0.5, 0.6339], ["As", "1b", 0.6188, 0.5, 0.3882]], "relaxed_in": "r²SCAN", "starting_structure": "a calculated one from the Open Quantum Materials Database"}, "values": {"sites": {"Nb1": {"Vzz_1e21_V_per_m2": 0.37, "asymmetry": 0.6, "isotope": "93Nb", "quadrupole_coupling_size_MHz": 2.83, "highest_NQR_line_MHz": 0.459}, "Nb2": {"Vzz_1e21_V_per_m2": 0.42, "asymmetry": 0.2, "isotope": "93Nb", "quadrupole_coupling_size_MHz": 3.24, "highest_NQR_line_MHz": 0.538}, "Nb3": {"Vzz_1e21_V_per_m2": 1.03, "asymmetry": 0.82, "isotope": "93Nb", "quadrupole_coupling_size_MHz": 7.95, "highest_NQR_line_MHz": 1.25}, "Nb4": {"Vzz_1e21_V_per_m2": -0.62, "asymmetry": 0.73, "isotope": "93Nb", "quadrupole_coupling_size_MHz": 4.78, "highest_NQR_line_MHz": 0.761}, "Nb5": {"Vzz_1e21_V_per_m2": 2.88, "asymmetry": 0.04, "isotope": "93Nb", "quadrupole_coupling_size_MHz": 22.3, "highest_NQR_line_MHz": 3.72}, "Nb6": {"Vzz_1e21_V_per_m2": 1.25, "asymmetry": 0.36, "isotope": "93Nb", "quadrupole_coupling_size_MHz": 9.68, "highest_NQR_line_MHz": 1.6}, "Nb7": {"Vzz_1e21_V_per_m2": 0.83, "asymmetry": 0.37, "isotope": "93Nb", "quadrupole_coupling_size_MHz": 6.39, "highest_NQR_line_MHz": 1.05}, "Nb8": {"Vzz_1e21_V_per_m2": -0.91, "asymmetry": 0.25, "isotope": "93Nb", "quadrupole_coupling_size_MHz": 7.06, "highest_NQR_line_MHz": 1.17}, "Ru1": {"Vzz_1e21_V_per_m2": 1.76, "asymmetry": 0.54, "isotope": "101Ru", "quadrupole_coupling_size_MHz": 19.6, "highest_NQR_line_MHz": 5.58}, "Ru2": {"Vzz_1e21_V_per_m2": -1.62, "asymmetry": 0.77, "isotope": "101Ru", "quadrupole_coupling_size_MHz": 18.0, "highest_NQR_line_MHz": 4.93}, "Ru3": {"Vzz_1e21_V_per_m2": -2.7, "asymmetry": 0.64, "isotope": "101Ru", "quadrupole_coupling_size_MHz": 30.0, "highest_NQR_line_MHz": 8.43}, "Ru4": {"Vzz_1e21_V_per_m2": 1.36, "asymmetry": 0.34, "isotope": "101Ru", "quadrupole_coupling_size_MHz": 15.1, "highest_NQR_line_MHz": 4.45}, "Ru5": {"Vzz_1e21_V_per_m2": 0.46, "asymmetry": 0.85, "isotope": "101Ru", "quadrupole_coupling_size_MHz": 5.15, "highest_NQR_line_MHz": 1.4}, "Ru6": {"Vzz_1e21_V_per_m2": -2.49, "asymmetry": 0.84, "isotope": "101Ru", "quadrupole_coupling_size_MHz": 27.7, "highest_NQR_line_MHz": 7.53}, "Ru7": {"Vzz_1e21_V_per_m2": -2.39, "asymmetry": 0.73, "isotope": "101Ru", "quadrupole_coupling_size_MHz": 26.5, "highest_NQR_line_MHz": 7.34}, "Ru8": {"Vzz_1e21_V_per_m2": 2.24, "asymmetry": 0.58, "isotope": "101Ru", "quadrupole_coupling_size_MHz": 24.9, "highest_NQR_line_MHz": 7.06}, "Bi1": {"Vzz_1e21_V_per_m2": 6.42, "asymmetry": 0.22, "Vzz_axis": "at 89° to its shortest bond (to Ru)", "isotope": "209Bi", "quadrupole_coupling_size_MHz": 65.5, "highest_NQR_line_MHz": 10.9}, "Bi2": {"Vzz_1e21_V_per_m2": 7.31, "asymmetry": 0.83, "Vzz_axis": "at 80° to its shortest bond (to Ru)", "isotope": "209Bi", "quadrupole_coupling_size_MHz": 74.5, "highest_NQR_line_MHz": 11.7}, "Bi3": {"Vzz_1e21_V_per_m2": -3.45, "asymmetry": 0.03, "Vzz_axis": "at 17° to its shortest bond (to Ru)", "isotope": "209Bi", "quadrupole_coupling_size_MHz": 35.2, "highest_NQR_line_MHz": 5.87}, "Bi4": {"Vzz_1e21_V_per_m2": 8.84, "asymmetry": 0.67, "Vzz_axis": "towards a neighbouring Ru", "isotope": "209Bi", "quadrupole_coupling_size_MHz": 90.2, "highest_NQR_line_MHz": 14.5}, "As1": {"Vzz_1e21_V_per_m2": -1.35, "asymmetry": 0.65, "isotope": "75As", "quadrupole_coupling_size_MHz": 10.1, "highest_NQR_line_MHz": 5.41}, "As2": {"Vzz_1e21_V_per_m2": -2.44, "asymmetry": 0.06, "isotope": "75As", "quadrupole_coupling_size_MHz": 18.3, "highest_NQR_line_MHz": 9.17}, "As3": {"Vzz_1e21_V_per_m2": 2.08, "asymmetry": 0.39, "isotope": "75As", "quadrupole_coupling_size_MHz": 15.6, "highest_NQR_line_MHz": 8.01}, "As4": {"Vzz_1e21_V_per_m2": 2.79, "asymmetry": 0.55, "isotope": "75As", "quadrupole_coupling_size_MHz": 21.0, "highest_NQR_line_MHz": 11.0}}}, "ground_state": {"method": "r²SCAN", "program": "dft", "energy_above_hull_meV_per_atom": 60, "magnetic_order": "none"}, "notes_on_the_results": {"notes": ["By Löwdin's projections, Bi1's p orbital along the axis of Vzz holds 1.15 electrons, and the two across it 1.16 each on average; Bi2's p orbital along the axis of Vzz holds 1.15 electrons, and the two across it 1.16 each on average; Bi4's p orbital along the axis of Vzz holds 1.15 electrons, and the two across it 1.17 each on average. These counts move charge from anions to cations, so they compare only between sites with like neighbours, and to about 0.03 electron. In our tests an imbalance of under 0.2 electron followed the gradient poorly.", "Where the asymmetry is near 1, Vzz's sign and axis say little."]}, "run_times": {"this_property": ["r²SCAN single point with electric field gradients (24 atoms, 84 k-points, 800 eV cutoff): 1.9 min on 16 vCPUs (Intel Xeon).", "r²SCAN single point (24 atoms, 84 k-points): 1.8 min on 16 vCPUs (Intel Xeon).", "Together these used 59 vCPU-minutes."]}}